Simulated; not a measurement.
{"formula": "InAlS3", "space_group": "Cmc2_1", "property": "surface energy and band edges", "of": {"face": "(0 1 0)", "termination": "S, with S at 0.77 Å and Al at 0.95 Å beneath it as cut"}, "method": {"name": "r²SCAN+rVV10 on a slab, with HSE06 for the band edges that are marked so", "program": "dft", "known_error": "In our tests on ten faces, ionisation energies were on average 0.4 eV off in HSE06 and 0.8 in r²SCAN, and up to 1.1 and 1.7 too low (MgO), and seven faces' affinities 0.3 and 0.4 eV off on average, and up to 0.9 and 1.2; the surface energy is untested."}, "notes": ["Layers, chains or molecules can stay where the learned potential left them, with forces under the limit, so the outer atoms' moves are unsure.", "The cut breaks no bond between nearest neighbours.", "The slab is bare and stoichiometric. A learned potential (PET-OMat) chose its cut and starting positions, from which r²SCAN+rVV10 relaxed it, with its middle held. A reconstruction may have been missed.", "The remaining notes are on the crystal's structure and ground state.", "The gap in r²SCAN+rVV10 is typically 20 to 30% too narrow, by our tests."], "values": {"surface_energy_J_per_m2": 0.13, "cleavage_energy_meV_per_A2": 16.6, "ionisation_energy_eV": 7.09, "electron_affinity_eV": 4.6, "ionisation_energy_hse06_eV": 7.46, "electron_affinity_hse06_eV": 4.45, "gap_at_face_eV": 2.49, "tensile_surface_stress_averaged_over_directions_N_per_m": 0.0, "outer_atoms_move_out_from_slab_middle_A": {"S": -0.01}}, "structure": {"cell": {"a": 3.763, "b": 19.274, "c": 6.139}, "sites": [["In", "4a", 0, 0.1665, 0], ["Al", "4a", 0, 0.3857, 0.0603], ["S", "4a", 0, 0.065, 0.7016], ["S", "4a", 0, 0.2808, 0.2391], ["S", "4a", 0, 0.3949, 0.6996]], "relaxed_in": "r²SCAN+rVV10", "starting_structure": "a calculated one from the Alexandria database", "slab": {"atoms": 30, "thickness_A": 28.9, "surface_cell": {"a": 3.76, "b": 6.14, "gamma": 90.0}}}, "ground_state": {"method": "r²SCAN+rVV10", "program": "dft", "energy_above_hull_meV_per_atom": 3, "magnetic_order": "none"}, "run_times": {"this_property": ["The learned potential PET-OMat, first guess at the structure, which DFT may not use (10 atoms): 12 s on 4 vCPUs (Intel Xeon).", "The learned potential PET-OMat, screening and relaxations of candidate slabs (at most 128 atoms, 14 faces): 3.9 min on 16 vCPUs (AMD EPYC).", "r²SCAN+rVV10 relaxation in a fixed cell, 2 runs (15 k-points, cell with vacuum): 17 s (20 atoms, 4 steps) and 19 s (30 atoms, 2 steps) on 16 vCPUs (Intel Xeon).", "r²SCAN+rVV10 single point, 3 runs: from 13 s (20 atoms, 8 k-points, cell with vacuum) to 27 s (20 atoms, 24 k-points, cell with vacuum) on 4 vCPUs (Intel Xeon), summing to 59 s.", "r²SCAN+rVV10 single point (30 atoms, 24 k-points, cell with vacuum): 14 s on 16 vCPUs (Intel Xeon).", "r²SCAN+rVV10 single point with band energies (30 atoms, 24 k-points, bands at 26 k-points, cell with vacuum): 48 s on 16 vCPUs (Intel Xeon).", "r²SCAN+rVV10 single point with band energies, 2 runs (10 atoms, bands at 1 k-point): 12 s (36 k-points) and 14 s (48 k-points) on 4 vCPUs (Intel Xeon).", "HSE06 single point with band energies (10 atoms, 48 k-points, bands at 5 k-points): 27 s on 16 vCPUs (AMD EPYC).", "HSE06 single point (20 atoms, 8 k-points, cell with vacuum): 58 s on 16 vCPUs (Intel Xeon).", "Together these used 2.0 vCPU-hours."]}}